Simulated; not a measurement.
{"formula": "YBiPuO2", "space_group": "I4mm", "property": "Bader charges", "method": {"name": "r²SCAN, with Bader's analysis of the density", "program": "our DFT code", "known_error": "In our tests on over 100 crystals, our DFT code's and VASP's mean charges of an element differed by 0.01 e in the median, and by about 0.3 e at most, in perchlorates, where our DFT code's match a calculation with all the electrons."}, "notes": ["A Bader charge is not an oxidation state: in a salt it's usually smaller, and in an alloy it also counts how the atoms share the space.", "Our own script averages the atoms' charges, and gives any maximum of the density on a bond between two like atoms of a non-metal or metalloid to those atoms.", "Electrons between the atoms, as in an electride, count as an atom's unless the density has a maximum there.", "The values leave out spin–orbit coupling.", "The remaining notes are on the crystal's structure and ground state.", "A partly filled 5f shell has several states in r²SCAN, and a calculation can end in one that is up to 0.1 eV per atom above the lowest, with another gap and another ranking of the magnetic orders. In our tests, r²SCAN's volumes for metals with moments on plutonium ran from 6% too small to 10% too large.", "The ground state's moments on plutonium are the spins alone, without the orbital moments that spin–orbit coupling brings. The real moments on plutonium, and their order, may be quite different, and in many such metals they vanish.", "DFT can miss strong correlation in the 5f bands of plutonium, so the real states at the Fermi level may be quite different.", "Without a U, r²SCAN can turn an insulating oxide or halide with moments into a metal.", "r²SCAN can give a metal moments that are too large, or that the real one lacks, and can choose the wrong order."], "caution": "The crystal's structure or ground state is in some doubt; see the notes after the results.", "structure": {"cell": {"a": 3.907, "c": 13.418}, "sites": [["Y", "2a", 0, 0, 0], ["Bi", "2a", 0, 0, 0.336], ["Pu", "2a", 0, 0, 0.6731], ["O", "4b", 0, 0.5, 0.0823]], "relaxed_in": "r²SCAN", "starting_structure": "a calculated one from the Alexandria database"}, "values": {"mean_charges_e": {"Y": 2.07, "Bi": -1.22, "Pu": 1.9, "O": -1.38}, "mean_basin_volumes_Å3": {"Y": 14.5, "Bi": 42.4, "Pu": 20.0, "O": 12.8}}, "ground_state": {"method": "r²SCAN", "program": "our DFT code", "energy_above_hull_meV_per_atom": 2, "magnetic_order": "ferromagnetic", "kind_of_order_is_decided_in_this_method": false}, "notes_on_the_results": {"notes": ["The remaining notes are on the crystal's structure and ground state.", "The magnetic order is undecided, since an order that lay near or below parallel spins in rougher runs has no final run on this structure.", "A distortion to a lower symmetry strains the crystal by up to 0.4% and shifts atoms by up to 0.04 Å, which is averaged out in the structure that is given.", "Spin–orbit coupling takes the ground state's density of states at the Fermi level from 0.53 to 0.40 per eV per atom."]}, "run_times": {"this_property": ["Our DFT code, r²SCAN single point with Bader charges (10 atoms, 525 k-points, spin-polarised): 2.9 min on 16 vCPUs (Intel Xeon)."]}}